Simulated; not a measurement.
{"formula": "Na2AgZrF8", "space_group": "Cmmm", "property": "refractive index and optical absorption", "method": {"name": "r²SCAN by independent particles, moved to HSE06's gap, without excitons, local fields, phonons or spin–orbit coupling", "program": "dft", "known_error": "We have no test on magnets, and in our tests on 54 other crystals with direct gaps over 1.2 eV, it missed the refractive index measured below the gap by 3% on average."}, "notes": ["The onsets share the error of HSE06's gap. We have no test on such magnets, and in our tests on 44 magnetic insulators of 3d metals HSE06 missed the measured gap by 0.7 eV on average.", "The remaining notes are on the crystal's structure and ground state.", "r²SCAN can choose the wrong magnetic order, or give one to a crystal that really has none."], "caution": "Some of these results are doubtful; see the notes after them.", "values": {"refractive_index_at_long_wavelengths": 1.51, "electronic_permittivity": 2.28, "refractive_index_at_589_nm": 1.54, "refractive_index_at_589_nm_by_polarisation": {"along a": 1.66, "along b": 1.44, "along c": 1.52}, "birefringence_at_long_wavelengths": 0.168, "birefringence_at_589_nm": 0.222, "abbe_number": 12, "onset_of_direct_absorption_at_1_per_μm_eV": 3.08, "onset_above_band_gap_eV": 0.03, "onset_of_direct_absorption_at_10_per_μm_eV": 3.08, "direct_absorption_at_589_nm_per_μm": 0, "efficiency_of_an_ideal_solar_cell_0.5_μm_thick_by_direct_absorption_percent": 1.1}, "structure": {"cell": {"a": 6.938, "b": 7.244, "c": 7.018}, "sites": [["Na", "4k", 0, 0, 0.245], ["Ag", "2b", 0.5, 0, 0], ["Zr", "2c", 0.5, 0, 0.5], ["F", "4g", 0.2108, 0, 0], ["F", "4h", 0.2112, 0, 0.5], ["F", "8n", 0, 0.3128, 0.2855]], "relaxed_in": "r²SCAN", "starting_structure": "a calculated one from the Alexandria database"}, "ground_state": {"method": "r²SCAN", "program": "dft", "energy_above_hull_meV_per_atom": 53, "magnetic_order": "antiferromagnetic"}, "notes_on_the_results": {"notes": ["Every transition is moved up by 1.72 eV, which makes the least direct gap 3.08 eV, as in HSE06. The band gap in HSE06 is 3.05 eV, and without phonons nothing is absorbed between the two.", "The transition across r²SCAN's least direct gap is weak: its Kane energy 2|p|²/m is 0.11 eV, as a mean over polarisations (0.24 along a, 0.00 along b and 0.09 along c). No transition at that point up to 3.0 eV higher has a mean Kane energy of 1 eV. But absorption is strong just above that gap, so the transition across the least direct gap doesn't describe the edge.", "Some polarisation reaches 1 per μm at 3.08 eV, and each has done so by 3.76 eV. But they don't all reach it at once until 5.00 eV. By axis, it is first reached at 3.08 eV along a, 3.78 eV along b and 3.08 eV along c.", "Up to 10 eV, the mean ε₂, smoothed by 0.1 eV, has peaks of 2.6 at 5.1 eV, 0.53 at 5.9 eV, 0.54 at 6.6 eV and 0.31 at 7.4 eV.", "Sunlight (AM1.5G) offers 1.6 mA/cm² above the band gap of 3.05 eV, of which a film 500 nm thick on a mirror, with no reflection at its front, absorbs 0.4. With only the radiative loss of a perfect absorber with that gap, a film's efficiency would be 1.1%. That is as uncertain as the absorption near the edge.", "The shift exceeds the gap that it corrects, so the strength of the absorption near the edge is uncertain. Where that absorption is strong, the index is uncertain too, even at long wavelengths. In a magnet one shift for all transitions is crude, and those within an ion's own shell, which colour many such crystals, are missing.", "The remaining notes are on the crystal's structure and ground state.", "Without a U, the gap in r²SCAN of a compound with moments on an open d shell can be several times too narrow."]}, "run_times": {"this_property": ["HSE06 single point with band energies (24 atoms, 24 k-points, bands at 4 k-points, spin-polarised): 1.7 min on 16 vCPUs (Intel Xeon).", "r²SCAN single point with independent-particle optics (24 atoms, 128 k-points, 190 bands, k·p interpolation between the k-points, spin-polarised): 2.7 min on 16 vCPUs (Intel Xeon).", "r²SCAN single point with independent-particle optics (24 atoms, 128 k-points, 1 k-point for the optics, 42 empty bands, spin-polarised): 42 s on 16 vCPUs (Intel Xeon).", "Together these used 82 vCPU-minutes."]}}